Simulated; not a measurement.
{"series": "A free film of polar orthorhombic (Pca2₁) ZrO2 with (101) faces, 8 layers of cations thick, at -1.5% biaxial strain", "what_changes": "what cancels the polarisation's bound charge", "about": "These values are gathered from the members' own records, and the series may have further members that aren't given here. A pair of members is compared in the methods that have both. The methods disagree on it if two put it in opposite orders, each by more than any stated margin, and it's otherwise too close to tell if one is within that margin. Signs are counted likewise. A percentage is null where the mean size is within the margin. Agreement between methods doesn't show that they're right.", "quantities": [{"quantity": "the film's gap, in eV", "methods_and_checks": [{"for": ["nothing"], "about": "Single points, in VASP unless another code is named, on r²SCAN+rVV10 structures that the learned potential PET-MAD searched, at 0 K with static nuclei. One-shot HSE06 is HSE06's energy and levels on r²SCAN+rVV10's orbitals, without self-consistency. The crystals' ionisation energies in HSE06, one-shot or self-consistent, against 9 from photoemission on oxides and GaN: 7% off on average (our mark is 10%), and 3 are too large in size; the changes between them are 71% off (mark 50%), and 24 of 27 go the right way. This missed our marks. A search with twice the effort, from another seed, found a lower form, by over 0.02 J/m², in 0 of 40 bare films that keep their phase. The largest gain was 0.00 J/m², or 0% of their mean surface energy. The records give the forms so found, but a film with no such start may have missed as much. One-shot gaps are wider than self-consistent ones by 10% in TiO2, 32% in CeO2, and within 5% of them in our other compounds that had both."}, {"for": ["1 × (OH⁻ added on the polarisation's positive face and H⁺ added on its negative one)"], "about": "Single points, in VASP unless another code is named, on r²SCAN+rVV10 structures that the learned potential PET-MAD searched, at 0 K with static nuclei. One-shot HSE06 is HSE06's energy and levels on r²SCAN+rVV10's orbitals, without self-consistency. The crystals' ionisation energies in HSE06, one-shot or self-consistent, against 9 from photoemission on oxides and GaN: 7% off on average (our mark is 10%), and 3 are too large in size; the changes between them are 71% off (mark 50%), and 24 of 27 go the right way. This missed our marks. A search with twice the effort, from another seed, found a lower form, by over 0.02 J/m², in 3 of 34 films with an ending or moved ions that keep their phase. The largest gain was 0.09 J/m², or 8% of their mean surface energy. The records give the forms so found, but a film with no such start may have missed as much. With hydrogen on the faces, the levels depend on which of several nearly tied arrangements is lowest. In 33 of our first 94 watered films with several forms, those within 0.1 eV of each other differed by over 0.5 eV in the vacuum's step, and by up to 1.9 eV, or 30% of an ionisation energy. One-shot gaps are wider than self-consistent ones by 10% in TiO2, 32% in CeO2, and within 5% of them in our other compounds that had both."}], "members": [{"member": "nothing", "note": "A film that we count as having left this phase is 0.17 J/m² lower in r²SCAN+rVV10. Its faces have over 11 μC/cm² of uncancelled charge. Any faces with which it leaves its phase are passed over, so its faces needn't be those that it has at other thicknesses.", "r²SCAN+rVV10": 2.62, "one-shot HSE06": 3.8, "HSE06": 3.61}, {"member": "1 × (OH⁻ added on the polarisation's positive face and H⁺ added on its negative one)", "note": "The bare film that its change counts from is only metastable, 0.17 J/m² over one that has left the phase, in r²SCAN+rVV10.", "r²SCAN+rVV10": 4.0, "one-shot HSE06": 5.19, "HSE06": 5.13}], "agreement": {"margin": 0.05, "all methods": {"on_each_member's_sign": {"agree": 2, "disagree": 0}, "on_each_pair's_order": {"agree": 1, "disagree": 0}}, "one-shot HSE06 against r²SCAN+rVV10": {"on_each_member's_sign": {"agree": 2, "disagree": 0}, "on_each_pair's_order": {"agree": 1, "disagree": 0}, "mean_difference": 1.19, "mean_absolute_difference_as_percent_of_the_mean_size": 35.8, "mean_absolute_difference_in_changes_between_members_as_percent_of_their_mean_size": 0.7}, "HSE06 against r²SCAN+rVV10": {"on_each_member's_sign": {"agree": 2, "disagree": 0}, "on_each_pair's_order": {"agree": 1, "disagree": 0}, "mean_difference": 1.06, "mean_absolute_difference_as_percent_of_the_mean_size": 32.0, "mean_absolute_difference_in_changes_between_members_as_percent_of_their_mean_size": 10.1}}}, {"quantity": "the vacuum's level beside the polarisation's negative face, over that beside its positive one, in eV", "methods_and_checks": [{"for": ["nothing"], "about": "Single points, in VASP unless another code is named, on r²SCAN+rVV10 structures that the learned potential PET-MAD searched, at 0 K with static nuclei. One-shot HSE06 is HSE06's energy and levels on r²SCAN+rVV10's orbitals, without self-consistency. It hasn't been checked against measurements. A search with twice the effort, from another seed, found a lower form, by over 0.02 J/m², in 0 of 40 bare films that keep their phase. The largest gain was 0.00 J/m², or 0% of their mean surface energy. The records give the forms so found, but a film with no such start may have missed as much."}, {"for": ["1 × (OH⁻ added on the polarisation's positive face and H⁺ added on its negative one)"], "about": "Single points, in VASP unless another code is named, on r²SCAN+rVV10 structures that the learned potential PET-MAD searched, at 0 K with static nuclei. One-shot HSE06 is HSE06's energy and levels on r²SCAN+rVV10's orbitals, without self-consistency. It hasn't been checked against measurements. A search with twice the effort, from another seed, found a lower form, by over 0.02 J/m², in 3 of 34 films with an ending or moved ions that keep their phase. The largest gain was 0.09 J/m², or 8% of their mean surface energy. The records give the forms so found, but a film with no such start may have missed as much. With hydrogen on the faces, the levels depend on which of several nearly tied arrangements is lowest. In 33 of our first 94 watered films with several forms, those within 0.1 eV of each other differed by over 0.5 eV in the vacuum's step, and by up to 1.9 eV, or 30% of an ionisation energy."}], "members": [{"member": "nothing", "note": "A film that we count as having left this phase is 0.17 J/m² lower in r²SCAN+rVV10. Its faces have over 11 μC/cm² of uncancelled charge. Any faces with which it leaves its phase are passed over, so its faces needn't be those that it has at other thicknesses.", "r²SCAN+rVV10": 2.02, "r²SCAN": 2.02, "PBEsol": 1.85, "LDA": 1.86}, {"member": "1 × (OH⁻ added on the polarisation's positive face and H⁺ added on its negative one)", "note": "The bare film that its change counts from is only metastable, 0.17 J/m² over one that has left the phase, in r²SCAN+rVV10.", "r²SCAN+rVV10": 0.03, "r²SCAN": 0.02, "PBEsol": 0.05, "LDA": 0.08}], "agreement": {"margin": 0.05, "all methods": {"on_each_member's_sign": {"agree": 1, "disagree": 0, "too_close_to_tell": 1}, "on_each_pair's_order": {"agree": 1, "disagree": 0}}, "r²SCAN against r²SCAN+rVV10": {"on_each_member's_sign": {"agree": 1, "disagree": 0, "too_close_to_tell": 1}, "on_each_pair's_order": {"agree": 1, "disagree": 0}, "mean_difference": -0.005, "mean_absolute_difference_as_percent_of_the_mean_size": 0.5, "mean_absolute_difference_in_changes_between_members_as_percent_of_their_mean_size": 0.5}, "PBEsol against r²SCAN+rVV10": {"on_each_member's_sign": {"agree": 1, "disagree": 0, "too_close_to_tell": 1}, "on_each_pair's_order": {"agree": 1, "disagree": 0}, "mean_difference": -0.075, "mean_absolute_difference_as_percent_of_the_mean_size": 9.3, "mean_absolute_difference_in_changes_between_members_as_percent_of_their_mean_size": 9.5}, "LDA against r²SCAN+rVV10": {"on_each_member's_sign": {"agree": 1, "disagree": 0, "too_close_to_tell": 1}, "on_each_pair's_order": {"agree": 1, "disagree": 0}, "mean_difference": -0.055, "mean_absolute_difference_as_percent_of_the_mean_size": 10.2, "mean_absolute_difference_in_changes_between_members_as_percent_of_their_mean_size": 10.6}}}, {"quantity": "the polar shift in the film's middle, as a percentage of the crystal's", "methods_and_checks": [{"for": ["nothing"], "about": "Single points, in VASP unless another code is named, on r²SCAN+rVV10 structures that the learned potential PET-MAD searched, at 0 K with static nuclei. One-shot HSE06 is HSE06's energy and levels on r²SCAN+rVV10's orbitals, without self-consistency. It hasn't been checked against measurements. A search with twice the effort, from another seed, found a lower form, by over 0.02 J/m², in 0 of 40 bare films that keep their phase. The largest gain was 0.00 J/m², or 0% of their mean surface energy. The records give the forms so found, but a film with no such start may have missed as much."}, {"for": ["1 × (OH⁻ added on the polarisation's positive face and H⁺ added on its negative one)"], "about": "Single points, in VASP unless another code is named, on r²SCAN+rVV10 structures that the learned potential PET-MAD searched, at 0 K with static nuclei. One-shot HSE06 is HSE06's energy and levels on r²SCAN+rVV10's orbitals, without self-consistency. It hasn't been checked against measurements. A search with twice the effort, from another seed, found a lower form, by over 0.02 J/m², in 3 of 34 films with an ending or moved ions that keep their phase. The largest gain was 0.09 J/m², or 8% of their mean surface energy. The records give the forms so found, but a film with no such start may have missed as much. With hydrogen on the faces, the levels depend on which of several nearly tied arrangements is lowest. In 33 of our first 94 watered films with several forms, those within 0.1 eV of each other differed by over 0.5 eV in the vacuum's step, and by up to 1.9 eV, or 30% of an ionisation energy."}], "members": [{"member": "nothing", "note": "A film that we count as having left this phase is 0.17 J/m² lower in r²SCAN+rVV10. Its faces have over 11 μC/cm² of uncancelled charge. Any faces with which it leaves its phase are passed over, so its faces needn't be those that it has at other thicknesses.", "r²SCAN+rVV10": 51.0}, {"member": "1 × (OH⁻ added on the polarisation's positive face and H⁺ added on its negative one)", "note": "The bare film that its change counts from is only metastable, 0.17 J/m² over one that has left the phase, in r²SCAN+rVV10.", "r²SCAN+rVV10": 112.0}]}]}